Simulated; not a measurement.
{"formula": "C7H7NS5", "space_group": "P2_1/c", "property": "orbital make-up of the electronic states", "method": {"name": "r²SCAN+rVV10, with Löwdin's projections of the states", "program": "our DFT code", "known_error": "In our tests on 61 crystals, our DFT code and VASP agreed within 0.05 eV on a centre and 1 point on a share nine times in ten, but another choice of orbitals often changes a share by 10 to 60% of itself, and typically moves a centre by 0.1 eV, or by 0.3 for an early metal's d and 0.7 for a metal's p."}, "notes": ["Our DFT code projects the states on free atoms' orbitals, made orthogonal by Löwdin's method, and our own script averages over energy, so counts and shares are approximate.", "A shell's centre is the mean energy of the middle 80% of its filled states, over all its element's atoms, and its marks are the means around their 10% and 90% points. Its count includes its share of the bonds, so a formally empty shell has one too.", "What a shell has below the lowest energy that is counted, as in the 2s bands of N, O and F, is left out, so its count can be short.", "Energies are from the valence-band top, and states are counted down to −12 eV. A shell may have gaps between its marks, so its centre is a mean and needn't be a level. Weight in a distant band can pull a mark far out, and the centre too.", "The shares of the highest filled and the lowest empty state are means over any states that are degenerate with them. Those within 0.3 eV can differ, since a flatter band nearby can outweigh that state.", "The rest of the states lies in shells that aren't named, such as most elements' outer s, or in no orbital, as between the atoms.", "The remaining notes are on the crystal's structure and ground state.", "In a crystal of molecules, the gap in r²SCAN+rVV10 was typically 35 to 45% narrower than by G₀W₀ in our tests."], "values": {"filled_shells": {"C 2p": {"electrons_per_atom": 2.7, "centre_eV": -5.71, "lower_mark_eV": -9.1, "upper_mark_eV": -2.9}, "H 1s": {"electrons_per_atom": 0.6, "centre_eV": -5.89, "lower_mark_eV": -9.1, "upper_mark_eV": -3.3}, "N 2p": {"electrons_per_atom": 3.5, "centre_eV": -3.83, "lower_mark_eV": -5.3, "upper_mark_eV": -3.2}, "S 3p": {"electrons_per_atom": 3.8, "centre_eV": -3.41, "lower_mark_eV": -7.5, "upper_mark_eV": -0.6}}, "shares_within_0.3_eV_of_the_valence_band_top_percent": {"S 3p": 70, "C 2p": 25, "H 1s": 2, "the rest": 2}, "shares_within_0.3_eV_of_the_conduction_band_bottom_percent": {"S 3p": 47, "C 2p": 43, "H 1s": 1, "the rest": 9}, "shares_of_the_highest_filled_state_percent": {"S 3p": 71, "C 2p": 25, "H 1s": 2, "the rest": 2}, "shares_of_the_lowest_empty_state_percent": {"S 3p": 47, "C 2p": 43, "H 1s": 1, "the rest": 9}}, "structure": {"cell": {"a": 5.06, "b": 15.347, "c": 13.751, "beta": 93.74}, "sites": [["C", "4e", 0.0167, 0.166, 0.2449], ["C", "4e", 0.0534, 0.5832, 0.2315], ["C", "4e", 0.0543, 0.6077, 0.5417], ["C", "4e", 0.114, 0.2272, 0.0648], ["C", "4e", 0.1671, 0.1374, 0.0221], ["C", "4e", 0.3093, 0.0732, 0.725], ["C", "4e", 0.347, 0.1225, 0.3913], ["H", "4e", 0.0419, 0.2272, 0.5083], ["H", "4e", 0.1255, 0.1092, 0.7324], ["H", "4e", 0.2071, 0.089, 0.0798], ["H", "4e", 0.2967, 0.253, 0.1], ["H", "4e", 0.3441, 0.1397, 0.9803], ["H", "4e", 0.3415, 0.0607, 0.6484], ["H", "4e", 0.4765, 0.1098, 0.7578], ["N", "4e", 0.2327, 0.5868, 0.593], ["S", "4e", 0.131, 0.0363, 0.3661], ["S", "4e", 0.1422, 0.7276, 0.348], ["S", "4e", 0.2798, 0.2105, 0.3163], ["S", "4e", 0.3107, 0.527, 0.2934], ["S", "4e", 0.4149, 0.6213, 0.0207]], "relaxed_in": "r²SCAN+rVV10", "starting_structure": "a measured one from the Crystallography Open Database"}, "ground_state": {"method": "r²SCAN+rVV10", "program": "our DFT code", "energy_above_hull_meV_per_atom": 241, "magnetic_order": "none"}, "run_times": {"this_property": ["Our DFT code, r²SCAN+rVV10 single point with density of states (80 atoms, 45 k-points, 176-point k-mesh for the density of states): 4.6 min on 16 vCPUs (Intel Xeon)."]}}